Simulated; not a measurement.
{"film": "amorphous In–Zn oxide (In:Zn = 1:3)", "defect": "one added H", "method": "Plane-wave PAW DFT in VASP 6.6.1, with the potentials In_d, Ga_d_GW, Zn, O and H, at 450 eV, in a periodic amorphous cell of about 72 metal atoms, made self-consistent at the one k-point (¼, ¼, ¼). Each run begins with a rough one in PBEsol, which in a charged cell gives a BRMIX warning, as it starts from neutral atoms. Every run is a single point at a structure that r²SCAN relaxed in our DFT code, in a cell that a learned potential had quenched. A defect's structure is a minimum from a search about one site. It needn't be the lowest there, nor its charge the stable one. The cell has one defect for about 100 O, and a uniform background cancels any charge. Its O are matched to the perfect film's by the least movement, which also names any vacant site, and a distance from the defect is from the nearest of that site and its H. r²SCAN and LAK are meta-GGAs, and HSE06 is a screened hybrid. A shift is a core electron's binding energy, as XPS sees it, less its element's mean in the perfect cell. An initial-state shift has no hole, and is that of the depth of r²SCAN's 1s level, for the metals too. A shift with the hole comes from the cost in total energy of taking an electron from one atom's O 1s, In 3d, Ga 2p or Zn 2p shell and out of the cell, while the valence electrons relax, without spin, and the atoms and the other core electrons are held. That cost less the 1s level's depth is set against its mean over eight O, or two atoms of that metal, drawn at random from the perfect cell, and the difference is added to the initial-state shift. A defect's cell is aligned with the perfect one on the levels of the half of the atoms that lie furthest from the defect. The atoms described are any hydroxyl's O, the nearest metal to any H on metal and, where electrons are trapped, the nearby metal or pair of metals whose spheres gain most s electrons in r²SCAN. Beside an H, those must also match the metals that hold the electrons in our DFT code. If that leaves no O or no metal, the most changed one is added, which is that within 4 Å whose 1s level the defect moves most, up or down. In, Ga and Zn count as bonded to O within 2.65, 2.35 and 2.5 Å, and to H within 2.45, 2.2 and 2.25, and H to O within 1.3.", "film's_making": "The film is modelled by 7 cubic, periodic and stoichiometric cells of 153 atoms, with no surface and no hydrogen of their own. A learned potential cooled each from a melt, at 30 K/ps from 1,900 to 700 K, at no pressure. Most compositions were cooled more slowly, but those like this one then tend to crystallise. 3 more of this film's cells were dropped for beginning to crystallise. r²SCAN relaxed the cells to zero pressure, though a cube keeps a shear stress of about 1 GPa, and aged them: it put a vacancy (neutral, and +2) or a proton at each O, or a hydride beside each metal atom, relaxed, undid that and relaxed again, and kept any form that was over 0.04 eV lower with no O–O or metal–metal bond. A wider search can still find lower ones. A sputtered or ALD film isn't made so, and its structure may differ.", "known_errors": "An initial-state shift can have the wrong sign beside a defect: in our first 450 or so defects, r²SCAN's hole added 0.4 to 1.0 eV at a hydroxyl, and took 0.3 to 1.0 eV from a metal with trapped electrons, 0.2 ± 0.1 from a hydride's metal and 0.1 ± 0.2 from an O beside a vacancy. Beside a charged defect that was alone, with no free carriers, the shifts would be roughly 0.2 eV higher for each positive charge and lower for each negative one, which can be 100% of them, and that isn't added. The few drawn atoms leave the zero of the shifts with a hole unsure by about 0.04 eV, or 8% of a shift of 0.5 eV. In five defects' cells, a cutoff of 600 eV or four k-points moved r²SCAN's shifts by at most 0.01 eV, or 2% of their mean size. Between gases, such shifts were within about 5% of those of PySCF with all electrons, though each metal had only two or three gases. No larger cell was tried, and no second code has repeated a film.", "lab_check": "Against hydroxyls' measured O 1s shifts in eight crystalline hydroxides and oxyhydroxides, r²SCAN's were 14% (0.16 eV) off on average, mostly too small, which passes our bar of 25%. LAK's and HSE06's were 12% off. In amorphous InGaZnO₄, ZnGa₂O₄ and ZnAl₂O₄, seven separations of O 1s from a metal's line, less the same in that metal's own oxide, were 92% (0.23 eV) off in r²SCAN, which misses that bar, though the sources themselves scatter by 0.1 to 0.3 eV. The shifts of metal–metal bonds in GaSe and InSe had the right sign and were 33% too small, but are too few for a test. No shift at a vacancy or a hydride was checked.", "series": "XPS shifts: added H atoms in amorphous In–Zn oxide (In:Zn = 1:3)", "cell": {"name": "cell 3, site 128", "atoms_with_no_defect": "In18 Zn54 O81", "side_Å": 12.39, "film's_density_g/cm³": 6.03}, "charge": "−1", "hydrogen_is": "H on metal", "atoms_within_4_Å_of_the_defect_or_described_below,_by_their_numbers_in_this_cell,_xyz_in_Å": "H 153: 0.00 0.00 0.00; In 5: 1.10 1.53 -0.68; In 7: -0.76 -1.90 0.43; Zn 28: -2.02 1.29 0.08; O 141: -0.45 2.49 0.42; O 111: -2.43 -0.70 0.44; O 76: 0.13 -2.10 -1.54; Zn 64: 1.36 -0.29 2.22; O 81: 2.15 -0.20 -1.53; Zn 69: 0.43 -0.43 -2.60; O 90: 1.11 -2.06 1.36; O 128: 2.23 1.20 1.18; O 136: -0.50 0.13 2.83; O 100: -0.07 1.42 -2.63; In 15: 2.20 -2.10 -0.54; Zn 29: -2.38 -0.59 2.41; In 11: -0.67 2.31 2.57; O 95: -2.96 1.14 -1.55; O 152: -2.69 1.99 1.87; In 6: -3.63 -0.77 -1.44", "about_this_form": ["This form came from a search for H on metal, which usually isn't the lowest at this charge: in r²SCAN a hydroxyl beside a metal–metal bond is often lower."], "atoms": [{"line": "O 1s of atom 141", "is": "the most changed O within 4 Å", "neighbours_(and_how_many_O_each_metal_has)": "Zn at 1.97 Å (5 O), Zn at 2.00 Å (4 O), In at 2.13 Å (5 O), In at 2.16 Å (6 O)", "from_the_defect_Å": 2.56, "in_the_perfect_film": "Zn at 1.97 Å (4 O), Zn at 2.03 Å (5 O), In at 2.10 Å (5 O), In at 2.18 Å (6 O)", "moved_from_there_Å": 0.11, "initial-state_shift_in_r²SCAN_eV": 0.0, "of_which_the_change_from_the_perfect_film_eV": -0.37, "shift_with_the_hole_eV": {"r²SCAN": -0.03, "LAK": -0.03, "HSE06": -0.04}}, {"line": "In 3d of atom 5", "is": "the nearest metal to an H on metal", "neighbours": "O at 2.09, 2.13, 2.19, 2.20 and 2.28 Å; H at 2.00 Å; nearest metal Zn at 2.82 Å", "from_the_defect_Å": 2.0, "in_the_perfect_film": "O at 2.03, 2.10, 2.14, 2.19 and 2.24 Å; nearest metal Zn at 2.90 Å", "moved_from_there_Å": 0.21, "initial-state_shift_in_r²SCAN_eV": -0.28, "of_which_the_change_from_the_perfect_film_eV": -0.27, "shift_with_the_hole_eV": {"r²SCAN": -0.37, "LAK": -0.39, "HSE06": -0.41}}], "other_atoms_within_4_Å": {"columns": "the atom (and its neighbours), its distance from the defect in Å, its initial-state shift in r²SCAN, and the change in that from the perfect film, in eV", "rows": ["In 7 (4 O and 1 H, was 5 O) 2.09 0.28 -0.01", "Zn 28 (4 O) 2.40 0.02 -0.11", "O 111 (In2Zn2) 2.57 0.04 -0.12", "O 76 (In2Zn2) 2.60 0.38 -0.07", "Zn 64 (4 O) 2.62 0.01 -0.08", "O 81 (In2Zn2) 2.64 -0.26 -0.29", "Zn 69 (4 O) 2.67 0.05 -0.13", "O 90 (In2Zn2) 2.71 0.19 -0.14", "O 128 (InZn3) 2.80 0.35 -0.19", "O 136 (InZn3) 2.88 0.25 -0.05", "O 100 (InZn3) 2.99 -0.21 -0.19", "In 15 (6 O) 3.08 -0.14 -0.01", "Zn 29 (4 O, was 5 O) 3.43 0.31 -0.02", "In 11 (6 O) 3.51 -0.12 -0.09", "O 95 (InZn2) 3.53 -0.61 -0.12", "O 152 (InZn3, was InZn4) 3.83 -0.21 -0.14", "In 6 (5 O) 3.98 -0.06 -0.07"]}, "initial-state_shifts_in_r²SCAN_of_the_cell's_81_O": {"mean_change_from_the_perfect_film_of_the_10_within_4_Å_eV": -0.17, "greatest_eV": {"here": 0.57, "at_the_same_sites_in_the_perfect_film": 0.59}, "number_over_+0.8_eV": {"here": 0, "at_the_same_sites_in_the_perfect_film": 0}}, "rough_addition_to_the_shifts_beside_the_defect_if_it_were_alone,_with_no_background_or_free_carriers,_as_a_point_charge_in_the_film's_calculated_static_permittivity_eV": -0.2, "mean_seconds_for_one_hole_on_16_vCPUs,_with_the_last_two_starting_from_r²SCAN's_orbitals": {"the start in PBEsol": 193, "r²SCAN": 304, "LAK": 416, "HSE06": 2296}, "run_times": ["r²SCAN ground state, with core levels and field gradients, in VASP, 2 runs (153 to 154 atoms): 359 to 362 s each on 16 vCPUs (AMD EPYC, Intel Xeon).", "single points with a core hole in r²SCAN, then LAK, then HSE06, in VASP, 2 runs (154 atoms): 3,207 to 3,216 s each on 16 vCPUs (AMD EPYC, Intel Xeon).", "LAK ground state, with core levels and field gradients, in VASP (154 atoms): 508 s on 16 vCPUs (Intel Xeon).", "HSE06 ground state, with core levels and field gradients, in VASP (154 atoms): 2,517 s on 16 vCPUs (AMD EPYC)."]}